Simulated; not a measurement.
{"formula": "NdYS3", "space_group": "Pnma", "property": "relaxed structure and formation energy", "method": {"name": "r²SCAN", "program": "our DFT code", "known_error": "On compounds of trivalent lanthanides with 4f in the core in our tests, it missed measured volumes by 1.5% and five formation enthalpies by 0.1 eV per atom on average. Its competing phases and elements may have used any of our builds. Put on one zero, their energies agreed within 0.13 meV per atom in nine of ten, but about one magnetic run in fifty ended in another state."}, "notes": ["A learned potential took the relaxation's first steps, and DFT finished it. No distortion of lower symmetry was looked for, except any that an order of spins or orbitals brings, so the crystal may be unstable against one.", "The hull is built from a list of measured and predicted phases of these elements, in the same method. Most of those were relaxed by a learned potential and then loosely by DFT, which in a few left the potential's cell as it was.", "A label such as S1 counts that element's sites, in the structure's order.", "The formation energy is relative to double hcp Nd, hcp Y (ferromagnetic in r²SCAN, unlike the real metal; the moments lower that metal by about 40 meV per Y atom) and orthorhombic S₈.", "Nd is calculated as trivalent, with its 4f electrons held in the core, so their moment and levels are left out. Its PAW file is pslibrary's, regenerated with an added f projector that was set by agreement with VASP.", "Holding 4f in the core leaves false steps in formation energy from one lanthanide to the next. The energy above the hull mostly cancels these steps. A frozen 4f shell overstates the lanthanides' contraction. In our r²SCAN tests against measured cells, insulators' volumes were typically 2% too large with Pr or Nd and 1 to 2% too small with Dy to Tm, against 0.5% too large with Y, La or Lu."], "structure": {"cell": {"a": 7.417, "b": 3.989, "c": 15.397}, "sites": [["Nd", "4c", 0.1431, 0.25, 0.2013], ["Y", "4c", 0.2692, 0.25, 0.9568], ["S", "4c", 0.0119, 0.25, 0.3947], ["S", "4c", 0.1494, 0.25, 0.7843], ["S", "4c", 0.3742, 0.25, 0.5625]], "relaxed_in": "r²SCAN", "before_relaxation": {"source": "a calculated one from the Alexandria database", "space_group": "Pnma", "cell": {"a": 7.419, "b": 3.995, "c": 15.421}, "sites": [["Nd", "4c", 0.1436, 0.25, 0.2014], ["Y", "4c", 0.2691, 0.25, 0.9566], ["S", "4c", 0.0114, 0.25, 0.3943], ["S", "4c", 0.1485, 0.25, 0.7842], ["S", "4c", 0.375, 0.25, 0.5628]]}}, "values": {"formation_energy_eV_per_atom": -2.405, "energy_above_hull_meV_per_atom": 1, "band_gap_eV": 1.08, "gap_is_direct": true, "least_direct_gap_eV": 1.08, "density_g_per_cm3": 4.8, "volume_Å3_per_atom": 22.78, "magnetic_order_without_4f_moments": "none", "dimensions_of_bonding": 3, "is_polar": false, "nearest_neighbours_Å": {"Y–S": 2.74, "Nd–S": 2.82}, "neighbours": {"Nd": "8 S at 2.82 to 3.13 Å", "Y": "7 S at 2.74 to 2.94 Å", "S1": "3 Y (2 at 2.74 and 1 at 2.91 Å) and 2 Nd at 3.11 and 3.13 Å", "S2": "1 Y at 2.80 Å and 4 Nd (2 at 2.82 and 2 at 2.96 Å)", "S3": "3 Y (2 at 2.79 and 1 at 2.94 Å) and 2 Nd at 2.93 Å"}, "shortest_distances_of_other_pairs_Å": {"Nd–Y": 3.88, "Nd–Nd": 3.99, "Y–Y": 3.99}, "lowest_mixture_of_other_formulas": [{"formula": "NdY3S6", "space_group": "P2_1/m", "share_of_atoms": 0.667, "formation_energy_eV_per_atom": -2.415, "structure_is_from": "the Materials Project"}, {"formula": "Nd2S3", "space_group": "Pnma", "share_of_atoms": 0.333, "formation_energy_eV_per_atom": -2.39, "structure_is_from": "the Materials Project"}], "energy_above_that_mixture_meV_per_atom": 1}, "notes_on_the_results": {"notes": ["Through its 8 S, Nd shares faces with 4 Nd and 1 Y, edges with 4 Y, and corners with 4 Nd and 5 Y. Through its 7 S, Y shares a face with 1 Nd, edges with 4 Nd and 6 Y, and corners with 5 Nd.", "Another structure of this formula, one built by analogy with a form of NdTmS₃, in space group P2_1/m, lies 2 meV per atom above the crystal, which counts as a tie, and its volume is about 2% larger.", "No moments survive from a start with parallel spins.", "The band gap is direct, at Γ.", "At its size, the gap in r²SCAN is typically 20 to 40% too narrow, by our tests, and can be under half the real one."]}, "run_times": {"relaxation_and_ground_state": ["The learned potential PET-OMat, first guess at the structure, which DFT may not use (20 atoms): 14 s on 4 vCPUs (AMD EPYC).", "Our DFT code, r²SCAN single point, 2 runs (20 atoms): 34 s (24 k-points, spin-polarised) and 41 s (100 k-points) on 4 vCPUs (Intel Xeon).", "Our DFT code, r²SCAN relaxation (20 atoms, 24 k-points, 6 steps): 17 s on 16 vCPUs (Intel Xeon).", "Our DFT code, r²SCAN single point with band energies (20 atoms, 24 k-points, bands at 44 k-points): 9 s on 16 vCPUs (Intel Xeon).", "Our DFT code, r²SCAN single point with band energies, 2 runs (20 atoms, 24 k-points): 20 s (bands at 8 k-points) and 21 s (bands at 7 k-points) on 4 vCPUs (Intel Xeon).", "Together these used 16 vCPU-minutes."]}}